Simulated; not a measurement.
{"formula": "Zn2Ti3O8", "space_group": "R-3m", "property": "Bader charges", "method": {"name": "r²SCAN, with Bader's analysis of the density", "program": "our DFT code", "known_error": "In our tests on over 100 crystals, our DFT code's and VASP's mean charges of an element differed by 0.01 e in the median, and by about 0.3 e at most, in perchlorates, where our DFT code's match a calculation with all the electrons."}, "notes": ["Sites are numbered by element in the order of the structure's list, and are given only where an element's atoms differ by 0.05 e or more.", "A Bader charge is not an oxidation state: in a salt it's usually smaller, and in an alloy it also counts how the atoms share the space.", "Our own script averages the atoms' charges, and gives any maximum of the density on a bond between two like atoms of a non-metal or metalloid to those atoms.", "The remaining notes are on the crystal's structure and ground state.", "The gap in r²SCAN is typically 20 to 30% too narrow, by our tests."], "values": {"mean_charges_e": {"Zn": 1.37, "Ti": 2.33, "O": -1.22}, "charges_of_unlike_sites_e": {"O1": -1.27, "O2": -1.2}, "mean_basin_volumes_Å3": {"Zn": 10.4, "Ti": 6.9, "O": 12.9}}, "structure": {"cell": {"a": 5.96, "c": 14.121}, "sites": [["Zn", "6c", 0, 0, 0.3852], ["Ti", "9d", 0.5, 0, 0.5], ["O", "6c", 0, 0, 0.2435], ["O", "18h", 0.1554, 0.8446, 0.0969]], "relaxed_in": "r²SCAN", "starting_structure": "a calculated one from the Materials Project"}, "ground_state": {"method": "r²SCAN", "program": "our DFT code", "energy_above_hull_meV_per_atom": 92, "magnetic_order": "none"}, "notes_on_the_results": {"notes": ["The remaining notes are on the crystal's structure and ground state.", "The crystal lies 92 meV per atom above another structure of this formula, one from the Materials Project in space group P4_332."]}, "run_times": {"this_property": ["Our DFT code, r²SCAN single point with Bader charges (13 atoms, 7×7×7 k-mesh): 17 s on 4 vCPUs (AMD EPYC)."]}}